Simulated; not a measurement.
{"formula": "Mg4Au3Ga", "space_group": "P4/mmm", "property": "plasma frequency and Fermi velocity", "method": {"name": "r²SCAN", "program": "The DFT code and BoltzTraP2 26.3.1", "known_error": "In our tests on 28 metals, its plasma frequencies missed the measured ones by 13% in the median and were mostly too high, most of all in the magnets Fe and FeSn, at 1.7 and 2.6 times the measured."}, "notes": ["BoltzTraP2 interpolated the bands from 2310 irreducible k-points. The sums over the Fermi surface are at 300 K, without spin–orbit coupling. The plasma frequency is Drude's, unscreened. All electrons are taken to have one mean free path λ, which isn't calculated. Correlations that make electrons heavier are left out."], "values": {"plasma_frequency_eV": 8.26, "rms_fermi_velocity_1e5_m_per_s": 12.9, "resistivity_times_mean_free_path_1e-16_ohm_m2": 9.61, "lowest_plasma_frequency_eV": 7.97, "highest_plasma_frequency_eV": 8.4, "resistivity_times_mean_free_path_along_best_axis_1e-16_ohm_m2": 9.28, "resistivity_times_mean_free_path_along_worst_axis_1e-16_ohm_m2": 10.3}, "structure": {"cell": {"a": 3.296, "c": 13.082}, "sites": [["Mg", "2g", 0, 0, 0.1232], ["Mg", "2g", 0, 0, 0.3674], ["Au", "1c", 0.5, 0.5, 0], ["Au", "2h", 0.5, 0.5, 0.2484], ["Ga", "1d", 0.5, 0.5, 0.5]], "relaxed_in": "r²SCAN", "starting_structure": "a calculated one from the Alexandria database"}, "ground_state": {"method": "r²SCAN", "program": "dft", "energy_above_hull_meV_per_atom": 24, "magnetic_order": "none"}, "notes_on_the_results": {"notes": ["The plasma frequency is 8.40 eV in the ab plane and 7.97 along c, with a root mean square of 8.26. On their own k-mesh, these sums have 0.28 states per eV and atom at the Fermi level.", "The resistivity times λ is 9.28 × 10⁻¹⁶ Ω m² in the ab plane and 10.3 along c, with a harmonic mean of 9.61."]}, "run_times": {"this_property": ["r²SCAN single point with band energies, 2 runs (8 atoms, 288 k-points): 14 s (bands at 70 k-points) and 18 s (bands at 156 k-points) on 4 vCPUs (AMD EPYC).", "r²SCAN single point with band energies, 8 runs (8 atoms, 288 k-points): from 11 s (bands at 360 k-points) to 19 s (bands at 1,155 k-points) on 16 vCPUs (AMD EPYC), summing to 2.0 min.", "BoltzTraP2, band interpolation and Boltzmann transport, 5 runs (8 atoms): from 10 s (4 bands, 70 irreducible k-points) to 47 s (5 bands, 2,310 irreducible k-points) on 4 vCPUs (Intel Xeon), summing to 98 s.", "Together these used 40 vCPU-minutes."]}}